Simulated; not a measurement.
{"subject": "A step of wet etching: the Ti–O bond of Ti(OH)₃–OTi(OH)₃, attacked in water by HO₂⁻, keeping its O–O bond, with 3 further water molecules", "context": "The cluster is a free molecule that stands for one site of TiO₂, with no lattice to hold it. A metal starts with at most four neighbours here, fewer than it has in many solids, and so may react far more easily than its film. Its levels include its uptake of water, which is taken to be fast, so they aren't like for like with a nonmetal's. It can take up only the case's own few waters, which it shares with any second metal, so it may still have too few. The etchant is met in the SC-1 clean. Clusters and etchants are crossed systematically, so this needn't be a workable etch, and one step's rate isn't a film's etch rate.", "cluster_smiles": "[OH][Ti]([OH])([OH])[O:2][Ti:1]([OH])([OH])[OH]", "etchant_smiles": "[O-:3]O", "numbered_atoms": "1 is the centre, 2 leaves it, and 3 or an atom like it attacks. Protons on N, O, S and halogens are free to move, so the names are of the starting forms.", "total_charge": -1, "method": {"search": "A learned potential (OrbMol-v2), with a correction for the solvent that we fitted to DFT, searched at random for the complexes, intermediates and saddles, with protons passing directly or by way of the other molecules. It kept only paths on which the named etchant breaks the named bond, though a water may bind the centre too, and which leave the cluster's other bonds whole. So an attack by another of the molecules, on another bond or on a capping group may be faster. It also left out structures with a further bridge to a metal, which can be much lower. Most of that search ran on a quicker network that we taught to copy the potential, which then refined the lowest. A second search tried more of the waters on each metal, and other ways of sharing them and their protons, at the minima and saddles of the likelier paths, and a third did so again at those that then seemed to decide the barrier. DFT converged those that seemed clearly lower, and ωB97M-V chose among them. B3LYP-D4 binds each of a metal's ligands about 10 kJ/mol more weakly than ωB97M-V. That, and its liking for H₃O⁺, were then allowed for in choosing those forms, the paths and the side wells. All structures are closed shells, so no path by way of radicals, or of the solid's own electrons and holes, was searched.", "structures_and_vibrations": "B3LYP-D4 in PySCF, in a C-PCM continuum of water with SMD's radii (but at least 2 Å for metals), then converged the lowest candidates, followed each saddle downhill to both its ends by relaxations in short steps, and gave the vibrations, by differences of its forces. Its basis is def2-SVP on H to F, and def2-TZVP on heavier atoms without the main groups' f functions, with diffuse functions on N, chalcogens and halogens. Every structure, vibration and energy here is from DFT or beyond. ", "energies": "Final energies are single points by PySCF, in the def2-TZVPD basis with density fitting, in SMD's continuum of water at 25 °C, with SMD18's radii for Br and I and at least 2 Å for each metal. Elements past Kr have def2's scalar-relativistic core potentials, and there is no other relativity, no spin–orbit coupling and no counterpoise correction. The second continuum is C-PCM, with 1.2 times the van der Waals radii (1.32 Å for H, and at least 2.4 Å for metals) and no surface tensions. The values in a vacuum are on the same structures. There most ions with two or more negative charges don't bind their last electrons, which only the basis holds in. CCSD(T) is a composite estimate of its basis limit in a vacuum, with ωB97M-V's solvation energy added: Hartree–Fock in quadruple zeta, MP2's correlation extrapolated from triple and quadruple zeta (both by PySCF), and Psi4's DLPNO-CCSD(T) less its local MP2 in triple zeta, with its normal cut-offs, but for a tight one on pairs and looser ones on triples. The bases are jun-cc-pV(n+d)Z for H, B to F and Al to Cl, cc-pwCVnZ for the d block, and aug-cc-pwCVnZ less its highest diffuse shell for the heavier p block, with core potentials from Cu on. The d block's outer cores and the heavier p block's d shells are correlated, and other cores are frozen. On 14 small reactions of ours, the local approximation was 0.014 eV (0.6% of their mean size) from canonical CCSD(T) on average, and at most 0.04 eV (3%), and bound every complex a little too weakly.", "charges_and_bond_orders": "Charges, Wiberg's bond orders (both in intrinsic atomic orbitals) and frontier levels are ωB97M-V's in SMD. Atoms are numbered by their lines in that point's own structure, and angles are in degrees.", "free_energies": "A free energy adds to each method's energy the zero-point and thermal terms of a rigid rotor and harmonic oscillator, with Grimme's free-rotor entropy for soft modes, at 1 mol/L. Each state is the lowest arrangement that was found for it, with no symmetry number or entropy of conformers, so values are for one bond. Changes of conformer and of hydrogen bonds, the moves of protons away from an intermediate's centre or within the reactants' and products' complexes, and a metal's uptake of water are all taken to be fast.", "barriers_and_rates": "The barrier is the largest rise in free energy along the path, from the separate reactants, their complex, or any intermediate that is reached before that rise's top. B3LYP-D4, with estimated thermal terms, judges which minima off the path are so reached. But where such a minimum seemed deep enough to raise the barrier, and its way in lay within about 30 kJ/mol of that top, ωB97M-V at 25 °C settles it for all methods. Every method's barrier is along the path that is lowest by ωB97M-V, which needn't be its own lowest. Rates are Eyring's, with no tunnelling or recrossing. The continuum is that of pure water at 25 °C at every temperature, which is a rough stand-in for a hot or concentrated bath, and its own entropy is counted in the energy. Bringing molecules together costs a gas's entropy here, so a barrier from the separate reactants probably grows too fast with temperature, by roughly 15 kJ/mol in 100 K, and these rates give no reliable activation energy."}, "known_errors": "These calculations missed their check against measurements, in every method. On 31 measured rates of molecules in water, ωB97M-V's barriers are 13 kJ/mol (17%) off on average, which is over a hundredfold in rate. It orders 49 of 53 clearly different pairs of molecules' rates rightly, but its differences are about as far off as the measured ones are large. Against 19 etch rates of Si, Ge and their compounds, each taken as one site's barrier, it's 27 kJ/mol (30%) off, and orders only 16 of 21 clear pairs rightly, so it doesn't predict selectivities. Its 22 activation energies are 30 kJ/mol (51%) too low on average. No molecule tested an oxidation, fluoride's attack on Si, or any bond of Si or Ge but Si–O, and nothing tested HfO₂, ZrO₂, a low-k film or any III–V compound but AlN. For metals, ωB97M-V's barriers are 15 kJ/mol (29%) too low on average for eight exchanges on dissolved Al and Ga. Against nine etch rates of metals' oxides they are 44 (54%) too low, and order only 8 of 14 clear pairs rightly. In our own tests, three new searches in place of the one, with an earlier and less thorough way of following them up, moved 102 barriers by 4 kJ/mol (6%) on average, 13 of them by over 10, and by at most 26. Converging and vibrating the structures again in a triple-zeta basis on every atom moved 21 smaller cases' barriers by 1.2 kJ/mol (1.4%) on average, and by at most 4. The forces leave out the grid's response. Adding it, on a finer grid, moved 34 structures' free energies by 0.3 kJ/mol on average (0.4% of a typical barrier), and by at most 3.", "separate_reactants": {"about": "The zero of every level is the cluster alone at 1 mol/L, and the etchant together with its waters at 1 mol/L, each in the continuum. Its metal has taken up no more water there, so the other levels include any that it then binds. The etchant's waters are arranged as in a further search, for forms with fewer hydrogen bonds, whose softer vibrations lower the free energy. ", "cluster": {"centre": "Ti6", "centre's_charge": 1.53, "centre's_neighbours": [{"atoms": "Ti6–O5", "group": "O(Ti), which leaves", "length_ang": 1.803, "bond_order": 0.99, "charge": -0.75, "hydrogen_bonds_accepted": 0}, {"atoms": "Ti6–O7", "group": "OH", "length_ang": 1.813, "bond_order": 0.99, "charge": -0.79, "hydrogen_bonds_accepted": 0, "angle_from_the_leaving_atom": 113}, {"atoms": "Ti6–O8", "group": "OH", "length_ang": 1.843, "bond_order": 0.87, "charge": -0.8, "hydrogen_bonds_accepted": 1, "angle_from_the_leaving_atom": 102}, {"atoms": "Ti6–O9", "group": "OH", "length_ang": 1.822, "bond_order": 0.96, "charge": -0.8, "hydrogen_bonds_accepted": 0, "angle_from_the_leaving_atom": 112}], "highest_filled_eV": -11.124, "lowest_empty_eV": 0.459}, "etchant_with_its_waters": {"molecules": "HO₂⁻ + 3 H₂O", "highest_filled_eV": -8.871, "imaginary_modes_counted_as_real_per_cm": ["54i"]}}, "mechanism": "binding first: the metal takes a new group, beside its waters or in place of one, and the bond breaks afterwards", "lowest_path_found": [{"point": "the reactants' complex", "molecules": "Ti₂H₅O₇⁻ + H₂O₂ + 3 H₂O", "free_energy_at_25_C_kJ_per_mol": {"ωB97M-V": -28.8, "PBE0-D3(BJ)": -36.5, "r²SCAN-D4": -38.7, "LC-ωPBE-D3(BJ)": -26.8, "ωB97M-V in C-PCM": -43.8}, "energy_without_thermal_terms_by_ωB97M-V_kJ_per_mol": -131.1, "centre": "Ti6", "centre's_charge": 1.43, "centre's_neighbours": [{"atoms": "Ti6–O5", "group": "O(Ti), which leaves", "length_ang": 1.881, "bond_order": 0.73, "charge": -0.79, "hydrogen_bonds_accepted": 0}, {"atoms": "Ti6–O7", "group": "O", "length_ang": 1.703, "bond_order": 1.51, "charge": -0.8, "hydrogen_bonds_accepted": 2, "angle_from_the_leaving_atom": 110}, {"atoms": "Ti6–O8", "group": "OH", "length_ang": 1.874, "bond_order": 0.79, "charge": -0.85, "hydrogen_bonds_accepted": 1, "angle_from_the_leaving_atom": 108}, {"atoms": "Ti6–O9", "group": "OH", "length_ang": 1.863, "bond_order": 0.86, "charge": -0.86, "hydrogen_bonds_accepted": 0, "angle_from_the_leaving_atom": 109}]}, {"point": "saddle 1", "what": "Between the two ends of its descents, Ti6–O10 forms.", "unstable_mode_per_cm": "55i", "that_mode_mostly_changes": ["Ti6–O10"], "free_energy_at_25_C_kJ_per_mol": {"ωB97M-V": -17.2, "PBE0-D3(BJ)": -7.0, "r²SCAN-D4": -22.0, "LC-ωPBE-D3(BJ)": -6.9, "ωB97M-V in C-PCM": -36.9}, "energy_without_thermal_terms_by_ωB97M-V_kJ_per_mol": -113.4, "centre": "Ti6", "centre's_charge": 1.47, "centre's_neighbours": [{"atoms": "Ti6–O5", "group": "O(Ti), which leaves", "length_ang": 1.744, "bond_order": 1.23, "charge": -0.76, "hydrogen_bonds_accepted": 0}, {"atoms": "Ti6–O7", "group": "OH", "length_ang": 1.856, "bond_order": 0.87, "charge": -0.85, "hydrogen_bonds_accepted": 0, "angle_from_the_leaving_atom": 115}, {"atoms": "Ti6–O8", "group": "OH", "length_ang": 1.813, "bond_order": 1.02, "charge": -0.81, "hydrogen_bonds_accepted": 0, "angle_from_the_leaving_atom": 108}, {"atoms": "Ti6–O9", "group": "OH", "length_ang": 1.901, "bond_order": 0.69, "charge": -0.82, "hydrogen_bonds_accepted": 2, "angle_from_the_leaving_atom": 106}, {"atoms": "Ti6–O10", "group": "OH(O)", "length_ang": 3.01, "bond_order": 0.05, "charge": -0.46, "hydrogen_bonds_accepted": 0, "angle_from_the_leaving_atom": 76}]}, {"point": "intermediate 1", "what": "an intermediate with the bond whole, and a new group other than water on the metal", "molecules": "Ti₂H₁₁O₁₁⁻ + H₂O", "free_energy_at_25_C_kJ_per_mol": {"ωB97M-V": -20.0, "PBE0-D3(BJ)": -8.0, "r²SCAN-D4": -27.3, "LC-ωPBE-D3(BJ)": -8.4, "ωB97M-V in C-PCM": -41.9}, "energy_without_thermal_terms_by_ωB97M-V_kJ_per_mol": -118.4, "centre": "Ti6", "centre's_charge": 1.46, "centre's_neighbours": [{"atoms": "Ti6–O5", "group": "O(Ti), which leaves", "length_ang": 1.757, "bond_order": 1.19, "charge": -0.76, "hydrogen_bonds_accepted": 0}, {"atoms": "Ti6–O7", "group": "OH", "length_ang": 1.867, "bond_order": 0.85, "charge": -0.85, "hydrogen_bonds_accepted": 0, "angle_from_the_leaving_atom": 117}, {"atoms": "Ti6–O8", "group": "OH", "length_ang": 1.825, "bond_order": 1.0, "charge": -0.81, "hydrogen_bonds_accepted": 0, "angle_from_the_leaving_atom": 104}, {"atoms": "Ti6–O9", "group": "OH", "length_ang": 1.922, "bond_order": 0.65, "charge": -0.83, "hydrogen_bonds_accepted": 2, "angle_from_the_leaving_atom": 110}, {"atoms": "Ti6–O10", "group": "OH(O)", "length_ang": 2.424, "bond_order": 0.17, "charge": -0.43, "hydrogen_bonds_accepted": 0, "angle_from_the_leaving_atom": 81}]}, {"point": "saddle 2", "what": "Between the two ends of its descents, H15 moves from O10 to O1.", "unstable_mode_per_cm": "622i", "that_mode_mostly_changes": ["O10–H15", "O1–H15"], "free_energy_at_25_C_kJ_per_mol": {"ωB97M-V": -16.0, "PBE0-D3(BJ)": -12.9, "r²SCAN-D4": -28.8, "LC-ωPBE-D3(BJ)": -12.6, "ωB97M-V in C-PCM": -32.1}, "energy_without_thermal_terms_by_ωB97M-V_kJ_per_mol": -117.4, "centre": "Ti6", "centre's_charge": 1.47, "centre's_neighbours": [{"atoms": "Ti6–O5", "group": "O(Ti), which leaves", "length_ang": 1.76, "bond_order": 1.21, "charge": -0.77, "hydrogen_bonds_accepted": 0}, {"atoms": "Ti6–O7", "group": "OH", "length_ang": 1.872, "bond_order": 0.84, "charge": -0.85, "hydrogen_bonds_accepted": 0, "angle_from_the_leaving_atom": 116}, {"atoms": "Ti6–O8", "group": "OH", "length_ang": 1.922, "bond_order": 0.66, "charge": -0.83, "hydrogen_bonds_accepted": 2, "angle_from_the_leaving_atom": 117}, {"atoms": "Ti6–O9", "group": "OH", "length_ang": 1.889, "bond_order": 0.8, "charge": -0.82, "hydrogen_bonds_accepted": 1, "angle_from_the_leaving_atom": 99}, {"atoms": "Ti6–O10", "group": "O(O)", "length_ang": 2.201, "bond_order": 0.32, "charge": -0.48, "hydrogen_bonds_accepted": 1, "angle_from_the_leaving_atom": 85}], "other_changing_bonds": [{"atoms": "O1–H15", "length_ang": 1.19, "bond_order": 0.44}, {"atoms": "O10–H15", "length_ang": 1.228, "bond_order": 0.4}]}, {"point": "intermediate 2", "what": "an intermediate with the bond whole, and a new group other than water on the metal", "molecules": "Ti₂H₅O₈⁻ + 4 H₂O", "free_energy_at_25_C_kJ_per_mol": {"ωB97M-V": -34.9, "PBE0-D3(BJ)": -41.4, "r²SCAN-D4": -53.9, "LC-ωPBE-D3(BJ)": -29.9, "ωB97M-V in C-PCM": -47.7}, "energy_without_thermal_terms_by_ωB97M-V_kJ_per_mol": -137.9, "centre": "Ti6", "centre's_charge": 1.48, "centre's_neighbours": [{"atoms": "Ti6–O5", "group": "O(Ti), which leaves", "length_ang": 1.764, "bond_order": 1.17, "charge": -0.77, "hydrogen_bonds_accepted": 0}, {"atoms": "Ti6–O8", "group": "OH", "length_ang": 1.872, "bond_order": 0.81, "charge": -0.82, "hydrogen_bonds_accepted": 1, "angle_from_the_leaving_atom": 103}, {"atoms": "Ti6–O9", "group": "OH", "length_ang": 1.84, "bond_order": 0.92, "charge": -0.82, "hydrogen_bonds_accepted": 0, "angle_from_the_leaving_atom": 115}, {"atoms": "Ti6–O10", "group": "OH(O)", "length_ang": 2.121, "bond_order": 0.32, "charge": -0.41, "hydrogen_bonds_accepted": 0, "angle_from_the_leaving_atom": 100}, {"atoms": "Ti6–O11", "group": "O(O)", "length_ang": 1.915, "bond_order": 0.65, "charge": -0.47, "hydrogen_bonds_accepted": 1, "angle_from_the_leaving_atom": 116}]}, {"point": "saddle 3", "what": "Between the two ends of its descents, Ti6–O10 goes from 2.14 to 1.97 Å and H15 moves from O10 to O1.", "unstable_mode_per_cm": "589i", "that_mode_mostly_changes": ["O1–H15", "O10–H15"], "free_energy_at_25_C_kJ_per_mol": {"ωB97M-V": -36.4, "PBE0-D3(BJ)": -27.0, "r²SCAN-D4": -47.2, "LC-ωPBE-D3(BJ)": -31.2, "ωB97M-V in C-PCM": -43.3}, "energy_without_thermal_terms_by_ωB97M-V_kJ_per_mol": -131.9, "note": "By ωB97M-V, with the thermal terms, it lies under a neighbouring minimum, and so is no barrier from that side.", "centre": "Ti6", "centre's_charge": 1.43, "centre's_neighbours": [{"atoms": "Ti6–O5", "group": "O(Ti), which leaves", "length_ang": 1.762, "bond_order": 1.23, "charge": -0.76, "hydrogen_bonds_accepted": 0}, {"atoms": "Ti6–O7", "group": "OH", "length_ang": 1.942, "bond_order": 0.63, "charge": -0.83, "hydrogen_bonds_accepted": 2, "angle_from_the_leaving_atom": 95}, {"atoms": "Ti6–O9", "group": "OH", "length_ang": 1.878, "bond_order": 0.83, "charge": -0.86, "hydrogen_bonds_accepted": 0, "angle_from_the_leaving_atom": 103}, {"atoms": "Ti6–O10", "group": "OH(O)", "length_ang": 2.07, "bond_order": 0.38, "charge": -0.46, "hydrogen_bonds_accepted": 0, "angle_from_the_leaving_atom": 96}, {"atoms": "Ti6–O11", "group": "O(O)", "length_ang": 1.923, "bond_order": 0.66, "charge": -0.51, "hydrogen_bonds_accepted": 0, "angle_from_the_leaving_atom": 100}, {"atoms": "Ti6–O12", "group": "OH₂", "length_ang": 2.368, "bond_order": 0.17, "charge": -0.74, "hydrogen_bonds_accepted": 0, "angle_from_the_leaving_atom": 176}], "other_changing_bonds": [{"atoms": "O1–H15", "length_ang": 1.253, "bond_order": 0.38}, {"atoms": "O10–H15", "length_ang": 1.168, "bond_order": 0.46}]}, {"point": "intermediate 3", "what": "an intermediate with the bond whole, and a new group other than water on the metal", "molecules": "Ti₂H₇O₉⁻ + 3 H₂O", "free_energy_at_25_C_kJ_per_mol": {"ωB97M-V": -60.9, "PBE0-D3(BJ)": -61.1, "r²SCAN-D4": -77.7, "LC-ωPBE-D3(BJ)": -53.1, "ωB97M-V in C-PCM": -75.3}, "energy_without_thermal_terms_by_ωB97M-V_kJ_per_mol": -163.7, "centre": "Ti6", "centre's_charge": 1.46, "centre's_neighbours": [{"atoms": "Ti6–O5", "group": "O(Ti), which leaves", "length_ang": 1.81, "bond_order": 0.97, "charge": -0.76, "hydrogen_bonds_accepted": 0}, {"atoms": "Ti6–O8", "group": "OH", "length_ang": 1.863, "bond_order": 0.86, "charge": -0.84, "hydrogen_bonds_accepted": 0, "angle_from_the_leaving_atom": 109}, {"atoms": "Ti6–O9", "group": "OH", "length_ang": 1.901, "bond_order": 0.74, "charge": -0.85, "hydrogen_bonds_accepted": 1, "angle_from_the_leaving_atom": 104}, {"atoms": "Ti6–O10", "group": "O(O)", "length_ang": 1.921, "bond_order": 0.64, "charge": -0.49, "hydrogen_bonds_accepted": 1, "angle_from_the_leaving_atom": 107}, {"atoms": "Ti6–O11", "group": "O(O)", "length_ang": 1.904, "bond_order": 0.67, "charge": -0.5, "hydrogen_bonds_accepted": 1, "angle_from_the_leaving_atom": 113}]}, {"point": "saddle 4", "what": "Between the two ends of its descents, Ti6–O5 breaks.", "unstable_mode_per_cm": "76i", "that_mode_mostly_changes": ["O5–Ti6"], "free_energy_at_25_C_kJ_per_mol": {"ωB97M-V": -27.3, "PBE0-D3(BJ)": -9.4, "r²SCAN-D4": -33.7, "LC-ωPBE-D3(BJ)": -17.6, "ωB97M-V in C-PCM": -39.0}, "energy_without_thermal_terms_by_ωB97M-V_kJ_per_mol": -123.5, "centre": "Ti6", "centre's_charge": 1.47, "centre's_neighbours": [{"atoms": "Ti6–O5", "group": "O(Ti), which leaves", "length_ang": 2.769, "bond_order": 0.1, "charge": -0.71, "hydrogen_bonds_accepted": 0}, {"atoms": "Ti6–O7", "group": "OH", "length_ang": 1.925, "bond_order": 0.66, "charge": -0.85, "hydrogen_bonds_accepted": 1, "angle_from_the_leaving_atom": 79}, {"atoms": "Ti6–O8", "group": "OH", "length_ang": 1.861, "bond_order": 0.88, "charge": -0.85, "hydrogen_bonds_accepted": 0, "angle_from_the_leaving_atom": 69}, {"atoms": "Ti6–O9", "group": "OH", "length_ang": 1.832, "bond_order": 0.97, "charge": -0.8, "hydrogen_bonds_accepted": 0, "angle_from_the_leaving_atom": 169}, {"atoms": "Ti6–O10", "group": "O(O)", "length_ang": 1.908, "bond_order": 0.69, "charge": -0.48, "hydrogen_bonds_accepted": 1, "angle_from_the_leaving_atom": 79}, {"atoms": "Ti6–O11", "group": "O(O)", "length_ang": 1.933, "bond_order": 0.61, "charge": -0.48, "hydrogen_bonds_accepted": 1, "angle_from_the_leaving_atom": 82}]}, {"point": "the products' complex", "molecules": "TiH₈O₆ + TiH₃O₅⁻ + H₂O", "free_energy_at_25_C_kJ_per_mol": {"ωB97M-V": -35.6, "PBE0-D3(BJ)": -23.7, "r²SCAN-D4": -44.8, "LC-ωPBE-D3(BJ)": -27.6, "ωB97M-V in C-PCM": -44.3}, "energy_without_thermal_terms_by_ωB97M-V_kJ_per_mol": -131.2, "centre": "Ti6", "centre's_charge": 1.47, "centre's_neighbours": [{"atoms": "Ti6–O5", "group": "O(Ti), which leaves", "length_ang": 3.828, "bond_order": 0, "charge": -0.74, "hydrogen_bonds_accepted": 1}, {"atoms": "Ti6–O7", "group": "OH", "length_ang": 1.878, "bond_order": 0.82, "charge": -0.87, "hydrogen_bonds_accepted": 0}, {"atoms": "Ti6–O8", "group": "OH", "length_ang": 1.829, "bond_order": 0.93, "charge": -0.81, "hydrogen_bonds_accepted": 1}, {"atoms": "Ti6–O9", "group": "OH", "length_ang": 1.855, "bond_order": 0.89, "charge": -0.84, "hydrogen_bonds_accepted": 0}, {"atoms": "Ti6–O10", "group": "O(O)", "length_ang": 1.927, "bond_order": 0.62, "charge": -0.5, "hydrogen_bonds_accepted": 1}, {"atoms": "Ti6–O11", "group": "O(O)", "length_ang": 1.914, "bond_order": 0.65, "charge": -0.48, "hydrogen_bonds_accepted": 1}]}], "barrier": {"at_25_C_kJ_per_mol": {"ωB97M-V": 33.6, "PBE0-D3(BJ)": 51.7, "r²SCAN-D4": 44.0, "LC-ωPBE-D3(BJ)": 35.4, "ωB97M-V in C-PCM": 36.3}, "range_over_the_methods_kJ_per_mol": 18.1, "that_range_as_percent_of_ωB97M-V's_barrier": 54, "by_ωB97M-V_it_runs": "from intermediate 3 to saddle 4", "its_parts_by_ωB97M-V_kJ_per_mol": {"energy_in_a_vacuum": 93.9, "the_continuum": -53.7, "zero_point_energy": -5.5, "thermal_enthalpy": 1.2, "minus_T_times_entropy": -2.3}, "the_same_rise_by_the_structures'_B3LYP-D4_kJ_per_mol": 50.8}, "rates": [{"celsius": 25, "barrier_by_ωB97M-V_kJ_per_mol": 33.6, "log10_of_the_rate_per_second_with_1_mol_per_L_of_etchant": {"ωB97M-V": 6.9, "PBE0-D3(BJ)": 3.7, "r²SCAN-D4": 5.1, "LC-ωPBE-D3(BJ)": 6.6, "ωB97M-V in C-PCM": 6.4}}, {"celsius": 80, "barrier_by_ωB97M-V_kJ_per_mol": 33.2, "log10_of_the_rate_per_second_with_1_mol_per_L_of_etchant": {"ωB97M-V": 8.0, "PBE0-D3(BJ)": 5.3, "r²SCAN-D4": 6.4, "LC-ωPBE-D3(BJ)": 7.7, "ωB97M-V in C-PCM": 7.6}}], "ways_into_side_wells": [{"from": "intermediate 3", "to": "an intermediate with the bond whole, and a new group other than water on the metal", "point": "saddle 5", "what": "Between the two ends of its descents, H27 moves from O14 to O5.", "unstable_mode_per_cm": "532i", "that_mode_mostly_changes": ["O5–H27", "O14–H27"], "free_energy_at_25_C_kJ_per_mol": {"ωB97M-V": -18.0, "PBE0-D3(BJ)": -21.1, "r²SCAN-D4": -38.9, "LC-ωPBE-D3(BJ)": -15.2, "ωB97M-V in C-PCM": -27.0}, "energy_without_thermal_terms_by_ωB97M-V_kJ_per_mol": -110.3, "centre": "Ti6", "centre's_charge": 1.44, "centre's_neighbours": [{"atoms": "Ti6–O5", "group": "O(Ti), which leaves", "length_ang": 1.939, "bond_order": 0.62, "charge": -0.84, "hydrogen_bonds_accepted": 1}, {"atoms": "Ti6–O7", "group": "OH", "length_ang": 1.865, "bond_order": 0.88, "charge": -0.83, "hydrogen_bonds_accepted": 0, "angle_from_the_leaving_atom": 93}, {"atoms": "Ti6–O8", "group": "OH₂", "length_ang": 2.314, "bond_order": 0.21, "charge": -0.75, "hydrogen_bonds_accepted": 0, "angle_from_the_leaving_atom": 82}, {"atoms": "Ti6–O9", "group": "OH", "length_ang": 1.925, "bond_order": 0.69, "charge": -0.85, "hydrogen_bonds_accepted": 1, "angle_from_the_leaving_atom": 115}, {"atoms": "Ti6–O10", "group": "O(O)", "length_ang": 1.883, "bond_order": 0.77, "charge": -0.5, "hydrogen_bonds_accepted": 0, "angle_from_the_leaving_atom": 140}, {"atoms": "Ti6–O11", "group": "O(O)", "length_ang": 1.902, "bond_order": 0.72, "charge": -0.51, "hydrogen_bonds_accepted": 0, "angle_from_the_leaving_atom": 96}], "other_changing_bonds": [{"atoms": "O5–H27", "length_ang": 1.283, "bond_order": 0.34}, {"atoms": "O14–H27", "length_ang": 1.146, "bond_order": 0.48}]}], "net_reaction": {"about": "That bond's reaction with the neutral reagent, between separate molecules in the continuum with no explicit water, each at 1 mol/L but for water, which is pure. Against eight measured equilibria, ωB97M-V's net reactions are 28 kJ/mol (109%) too favourable for the four in which HF replaces a borate's OH, and 6 (47%) off on average for the rest.", "smiles": "OO + [OH][Ti]([OH])([OH])[O][Ti]([OH])([OH])[OH] >> O[O][Ti]([OH])([OH])[OH] + [OH][Ti]([OH])([OH])[OH]", "free_energy_at_25_C_kJ_per_mol": {"ωB97M-V": 9.8, "PBE0-D3(BJ)": 14.6, "r²SCAN-D4": 4.4, "LC-ωPBE-D3(BJ)": 14.7, "CCSD(T)": 18.4, "ωB97M-V in C-PCM": 8.1}, "energy_without_thermal_terms_by_ωB97M-V_kJ_per_mol": 22.6}, "other_saddles_or_held_points": {"about": "These are the structures' own B3LYP-D4 energies, with no thermal terms, above the reactants' complex. None is on the paths above.", "list": [{"between": ["the products' complex", "an intermediate with the bond whole, and a new group other than water on the metal"], "is_a_saddle": true, "energy_kJ_per_mol": 32.3, "changing_bonds_ang": ["O–Ti 2.77"]}, {"between": ["the reactants' complex", "intermediate 2"], "is_a_saddle": true, "energy_kJ_per_mol": 45.9, "changing_bonds_ang": ["O–H 1.17", "Ti–O 2.32", "O–H 1.26"]}, {"between": ["an intermediate with the bond whole, and a new group other than water on the metal", "an intermediate with the bond whole, and a new group other than water on the metal"], "is_a_saddle": true, "energy_kJ_per_mol": 51.2, "changing_bonds_ang": ["O–H 1.19", "O–H 1.22"]}, {"between": ["the products' complex", "an intermediate with the bond whole, and a new group other than water on the metal"], "is_a_saddle": true, "energy_kJ_per_mol": 61.8, "changing_bonds_ang": ["O–H 1.20", "O–Ti 2.27", "O–H 1.22"]}]}, "starts_in_the_search": 9413, "series": ["M(OH)₃–OM(OH)₃, in which what changes is the element M", "Ti(OH)₃–OTi(OH)₃ with each etchant"], "structures_ang": {"the separate cluster": ["O -1.790 0.089 1.139", "Ti -1.067 1.429 0.166", "O -0.587 2.858 1.194", "O -2.197 2.038 -1.131", "O 0.405 0.627 -0.563", "Ti 1.207 -0.985 -0.468", "O 2.856 -0.917 0.282", "O 0.030 -1.947 0.574", "O 1.415 -1.752 -2.107", "H -1.312 -0.775 1.121", "H -0.229 2.789 2.094", "H -2.827 1.477 -1.610", "H 3.134 -0.312 0.989", "H 0.258 -2.747 1.076", "H 0.703 -1.872 -2.757"], "the reactants' complex": ["O -1.102 1.118 1.713", "Ti -0.321 2.263 0.494", "O 1.412 2.492 1.002", "O -1.152 3.907 0.473", "O -0.427 1.465 -1.091", "Ti -0.198 -0.215 -1.906", "O 1.367 -0.804 -1.586", "O -1.422 -1.409 -1.138", "O -0.527 -0.066 -3.733", "O 1.387 -3.057 -0.109", "O 0.151 -2.898 0.620", "O 0.807 -0.871 2.211", "O -3.140 -0.361 0.683", "O 2.746 0.186 0.485", "H -1.899 0.608 1.406", "H 2.031 1.736 0.833", "H -1.938 4.104 -0.060", "H 1.396 -2.255 -0.708", "H -0.990 -2.053 -0.530", "H 0.131 -0.296 -4.406", "H 0.370 -2.165 1.276", "H 0.110 -0.184 2.088", "H 1.579 -0.519 1.714", "H -2.584 -0.736 -0.050", "H -3.799 0.195 0.242", "H 3.693 -0.006 0.416", "H 2.319 -0.179 -0.339"], "saddle 1": ["O 0.326 2.141 -1.149", "Ti -1.169 1.171 -0.331", "O -2.371 -0.197 0.369", "O -0.464 -0.548 -1.782", "O 0.187 0.425 0.868", "Ti 1.445 -0.756 1.121", "O 2.919 -0.136 2.063", "O 0.754 -2.105 2.117", "O 1.832 -1.472 -0.597", "O 2.723 1.331 -0.632", "O 3.082 0.551 -1.793", "O -1.942 -2.142 2.112", "O -1.752 2.570 0.742", "O -2.296 1.522 -1.809", "H 0.174 2.524 -2.025", "H -3.230 -0.266 -0.073", "H -1.117 -1.264 -1.771", "H 1.795 1.678 -0.869", "H -0.240 -2.174 2.180", "H 2.044 -2.411 -0.715", "H 2.718 -0.336 -1.532", "H -2.133 -1.396 1.467", "H -2.319 -1.851 2.955", "H -2.470 2.390 1.367", "H 0.373 -0.963 -1.457", "H 3.318 0.707 1.796", "H -2.184 1.009 -2.622"], "intermediate 1": ["O 0.375 2.108 -1.178", "Ti -1.166 1.253 -0.286", "O -2.419 -0.025 0.475", "O -0.593 -0.536 -1.714", "O 0.174 0.485 0.903", "Ti 1.519 -0.640 1.002", "O 2.962 -0.161 2.086", "O 0.858 -2.040 1.969", "O 1.759 -1.512 -0.694", "O 2.533 1.034 -0.428", "O 3.154 0.477 -1.603", "O -1.851 -2.205 1.879", "O -1.650 2.726 0.735", "O -2.298 1.628 -1.758", "H 0.271 2.387 -2.098", "H -3.283 -0.073 0.042", "H -1.261 -1.234 -1.628", "H 1.691 1.512 -0.801", "H -0.130 -2.155 1.997", "H 1.800 -2.478 -0.736", "H 2.779 -0.444 -1.561", "H -2.091 -1.377 1.366", "H -2.275 -2.101 2.743", "H -2.341 2.611 1.406", "H 0.259 -0.963 -1.443", "H 3.455 0.646 1.875", "H -2.230 1.078 -2.552"], "saddle 2": ["O -0.790 -2.424 0.997", "Ti -1.359 -1.323 -0.639", "O -2.431 -0.306 0.145", "O -2.173 -2.761 -1.523", "O 0.477 -0.697 -0.677", "Ti 1.698 0.139 0.278", "O 3.405 -0.628 0.288", "O 1.069 1.309 1.666", "O 2.105 1.533 -0.930", "O 1.196 -1.335 1.834", "O 0.906 -0.809 3.148", "O -0.401 2.193 -1.937", "O -1.369 -0.222 -2.527", "O -1.427 2.188 0.663", "H 0.179 -1.913 1.463", "H -0.559 -3.346 0.806", "H -3.129 -2.909 -1.466", "H 3.520 -1.448 0.793", "H 1.535 2.146 1.817", "H 0.539 2.014 -1.695", "H 0.878 0.161 2.930", "H 2.655 2.286 -0.661", "H -0.830 2.306 -1.055", "H -1.016 0.708 -2.379", "H -2.241 -0.122 -2.941", "H -0.570 1.943 1.080", "H -1.866 1.313 0.522"], "intermediate 2": ["O 1.892 1.722 -3.098", "Ti 0.857 1.433 -1.579", "O -0.544 0.525 -1.918", "O 0.404 3.060 -0.809", "O 1.831 0.471 -0.258", "Ti 1.723 -0.321 1.315", "O -2.971 -2.377 -0.631", "O 1.262 1.078 2.470", "O 3.302 -1.026 1.944", "O 0.897 -2.185 0.729", "O 0.126 -1.330 1.631", "O -2.008 0.041 0.356", "O -0.335 -2.135 -1.484", "O -1.002 2.435 1.538", "H 1.686 1.332 -3.961", "H -0.378 -1.169 -1.727", "H -0.175 2.989 -0.013", "H -3.644 -2.252 -1.318", "H 1.175 0.924 3.424", "H 4.178 -0.710 1.669", "H -1.556 0.268 -0.496", "H -1.318 -0.466 0.837", "H -2.816 -1.477 -0.257", "H -1.271 -2.364 -1.275", "H 0.384 -2.151 -0.184", "H -0.200 2.014 1.926", "H -1.497 1.672 1.168"], "saddle 3": ["O -1.616 -1.868 1.062", "Ti -2.197 -0.111 0.251", "O -3.628 0.257 1.018", "O -2.477 -0.998 -1.424", "O -0.615 0.631 1.088", "Ti 1.064 0.199 1.403", "O 1.615 0.270 -0.458", "O 0.168 -1.377 -2.233", "O 1.722 1.677 2.356", "O 0.761 -1.847 1.482", "O 0.828 -1.137 2.765", "O 3.319 -0.469 1.682", "O -2.085 1.745 -0.887", "O 0.345 2.162 -1.845", "H -0.383 -1.951 1.274", "H -0.785 -1.251 -2.022", "H -1.987 -2.693 0.719", "H 2.524 0.021 -0.680", "H 0.396 1.927 -2.784", "H 1.115 2.413 2.530", "H -3.156 -0.677 -2.035", "H 3.483 -1.384 1.401", "H 3.969 0.062 1.196", "H -2.725 1.823 -1.611", "H -1.180 1.915 -1.292", "H 0.642 -0.808 -1.587", "H 0.885 1.468 -1.372"], "intermediate 3": ["O 1.728 1.700 -2.709", "Ti 0.490 1.002 -1.514", "O -1.052 0.117 -2.140", "O -0.359 2.546 -1.075", "O 1.044 0.478 0.151", "Ti 0.886 -0.158 1.839", "O 1.535 -0.923 -2.144", "O 2.586 -0.328 2.581", "O 0.119 1.291 2.802", "O 0.523 -2.039 1.697", "O -0.657 -1.248 2.078", "O -2.525 -0.354 0.193", "O 0.273 -2.892 -0.845", "O -1.897 2.230 1.129", "H 1.743 2.661 -2.839", "H -0.925 -0.738 -2.579", "H -0.942 2.543 -0.263", "H 1.093 -1.708 -1.712", "H 2.866 -1.109 3.083", "H -0.378 1.129 3.618", "H -2.049 -0.235 -0.661", "H -1.862 -0.770 0.789", "H 1.539 -1.105 -3.096", "H 0.326 -2.581 0.100", "H -0.668 -2.841 -1.073", "H -1.187 1.975 1.766", "H -2.248 1.360 0.826"], "saddle 4": ["O -0.215 -0.804 -1.966", "Ti 0.624 -1.336 0.003", "O 2.015 -2.287 -0.867", "O 0.717 -2.027 1.793", "O 1.209 0.201 0.264", "Ti -0.023 2.636 -0.205", "O -0.219 1.802 -1.929", "O 1.787 2.868 0.157", "O -0.503 4.374 -0.527", "O -0.752 2.190 1.501", "O -1.582 1.671 0.408", "O -1.496 -0.909 0.418", "O -0.234 0.096 3.337", "O -0.570 -3.467 -0.513", "H -0.221 0.207 -2.028", "H 2.824 -1.805 -1.091", "H -1.735 -1.209 1.308", "H 0.342 -1.114 -2.696", "H 2.219 2.041 0.437", "H -1.324 4.615 -0.986", "H 0.096 -0.679 2.825", "H -1.580 0.100 0.441", "H 0.301 2.210 -2.640", "H -0.379 0.795 2.662", "H 0.358 -2.917 1.932", "H -1.490 -3.316 -0.778", "H -0.169 -3.935 -1.262"], "the products' complex": ["O 0.721 -0.833 -1.871", "Ti 0.844 -1.767 0.119", "O 2.109 -2.989 -0.598", "O 0.268 -2.759 1.631", "O 1.757 -0.512 0.755", "Ti 0.002 2.741 -0.243", "O 1.448 3.744 -0.901", "O 0.648 1.843 1.214", "O -1.172 4.023 0.405", "O -1.301 1.572 -1.049", "O -0.064 1.686 -1.838", "O -1.133 -0.796 0.231", "O -1.257 0.472 2.665", "O -0.660 -3.275 -1.174", "H 0.117 -1.290 -2.475", "H 3.032 -2.700 -0.649", "H -1.291 -0.494 1.159", "H 0.465 0.136 -1.890", "H 1.140 0.979 1.060", "H -2.004 4.269 -0.028", "H -2.065 0.993 2.788", "H -1.226 0.042 -0.300", "H 1.744 3.683 -1.820", "H -0.614 1.091 2.242", "H 0.390 -2.365 2.507", "H -0.351 -4.194 -1.152", "H -1.549 -3.301 -0.787"], "saddle 5": ["O -1.644 2.622 0.531", "Ti -1.618 1.451 -0.681", "O -3.347 0.950 -1.188", "O -0.653 2.060 -2.197", "O -0.654 -0.041 -0.057", "Ti 0.038 -1.599 -0.981", "O -0.642 -2.781 0.290", "O 1.111 0.023 -2.235", "O 1.870 -2.030 -0.575", "O -0.150 -2.521 -2.612", "O -1.264 -1.591 -2.368", "O 0.016 2.584 2.620", "O 2.439 -1.128 1.897", "O 0.090 -0.018 2.255", "H 1.296 -0.292 -3.132", "H -4.137 1.337 -0.783", "H -0.254 2.942 -2.215", "H -0.261 -3.671 0.346", "H 0.531 0.824 -2.343", "H 2.561 -1.779 -1.204", "H -0.633 2.687 1.866", "H -0.466 2.857 3.416", "H 2.600 -1.894 2.470", "H 2.281 -1.506 0.986", "H 0.150 0.957 2.505", "H 1.021 -0.408 2.216", "H -0.283 -0.033 1.172"]}, "run_times": ["search by a learned potential (OrbMol-v2) plus a model of solvation (27 atoms): 713 s on 32 vCPUs (Intel Xeon).", "convergence of saddles, with the descents to their ends, by B3LYP-D4 in C-PCM water, in PySCF, 19 runs (27 atoms): 468 to 6,081 s each on 16 vCPUs (AMD EPYC, Intel Xeon).", "relaxation of the lowest candidates by B3LYP-D4 in C-PCM water, in PySCF, 14 runs (27 atoms): 70 to 1,206 s each on 16 vCPUs (AMD EPYC, Intel Xeon).", "search by a learned potential (OrbMol-v2) plus a model of solvation, 5 runs (12 to 27 atoms): 128 to 2,284 s each on 16 vCPUs (AMD EPYC, Intel Xeon).", "vibrations by B3LYP-D4 in C-PCM water, in PySCF, 15 runs (27 atoms): 643 to 1,549 s each on 32 vCPUs (AMD EPYC, Intel Xeon).", "def2-TZVPD single points in PySCF, in four functionals in SMD water, and in ωB97M-V also in C-PCM and a vacuum, 24 runs (27 atoms): 916 to 1,500 s each on 8 vCPUs (AMD EPYC, Intel Xeon).", "relaxation of the lowest candidates by B3LYP-D4 in C-PCM water, in PySCF (15 atoms): 377 s on 8 vCPUs (Intel Xeon).", "vibrations by B3LYP-D4 in C-PCM water, in PySCF (15 atoms): 313 s on 16 vCPUs (AMD EPYC).", "relaxation of the lowest candidates by B3LYP-D4 in C-PCM water, in PySCF, 5 runs (4 to 12 atoms): 19 to 163 s each on 4 vCPUs (AMD EPYC).", "vibrations by B3LYP-D4 in C-PCM water, in PySCF, 5 runs (4 to 12 atoms): 13 to 189 s each on 4 vCPUs (AMD EPYC).", "search by a learned potential (OrbMol-v2) plus a model of solvation, with no result as it stopped with an error: 42 s on 16 vCPUs (Intel Xeon).", "def2-TZVPD single points in PySCF, in four functionals in SMD water, and in ωB97M-V also in C-PCM and a vacuum, 6 runs (4 to 15 atoms): 22 to 500 s each on 4 vCPUs (AMD EPYC, Intel Xeon).", "search by a learned potential (OrbMol-v2) plus a model of solvation, 3 runs (4 to 10 atoms): 60 to 206 s each on 4 vCPUs (AMD EPYC, Intel Xeon)."]}